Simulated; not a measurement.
{"formula": "YWN3", "space_group": "R3c", "property": "dielectric response", "method": {"name": "r²SCAN perturbation theory, at 0 K", "program": "dft", "known_error": "In our tests against measurements, in r²SCAN, electronic permittivities over 5, in transition metals' compounds, were typically 16% too high (12 crystals), and static ones over 40 were from 6 to 130% too high, the largest worst (8, mostly measured at room temperature)."}, "notes": ["The indices and the reflectance, at normal incidence, hold well below the gap and above the vibrations, and the polarisability is by Clausius and Mossotti's relation. A single permittivity is a mean over directions, and the single index and the reflectance follow from the mean electronic permittivity. The principal indices are listed lowest first, and the birefringence is their spread.", "Tensors have x along a and y in the plane of a and b, and a Born tensor is that of the atom at its site's listed position, with a row for each direction of the field.", "The listed frequencies are harmonic, at Γ and transverse, with each degenerate set given once. Stability away from Γ wasn't calculated.", "The static permittivity is for a cell that keeps its shape, so it leaves out any part from a piezoelectric strain.", "The values leave out spin–orbit coupling.", "The remaining notes are on the crystal's structure and ground state.", "The gap in r²SCAN is typically 20 to 30% too narrow, by our tests.", "With spin–orbit coupling a gap in r²SCAN is usually too narrow, so it needn't be nearer the real one than the gap without."], "caution": "Some of these results are doubtful; see the notes after them.", "structure": {"cell": {"a": 5.544, "c": 13.78}, "sites": [["Y", "6a", 0, 0, 0], ["W", "6a", 0, 0, 0.2412], ["N", "18b", 0.0857, 0.3364, 0.3018]], "relaxed_in": "r²SCAN", "starting_structure": "a calculated one from the Materials Project"}, "values": {"static_permittivity": 64.3, "electronic_permittivity": 10.8, "ionic_permittivity": 53.5, "refractive_index": 3.29, "principal_refractive_indices": [2.991, 3.434, 3.434], "birefringence": 0.443, "reflectance_below_the_gap": 0.285, "electronic_polarisability_Å3_per_formula_unit": 11.2, "static_permittivity_tensor": [[83.6, 0, 0], [0, 83.6, 0], [0, 0, 25.8]], "electronic_permittivity_tensor": [[11.8, 0, 0], [0, 11.8, 0], [0, 0, 8.94]], "born_charges_e": [{"site": "Y", "mean": 4.15, "tensor": [[4.45, 0.76, 0], [-0.76, 4.45, 0], [0, 0, 3.56]]}, {"site": "W", "mean": 8.29, "tensor": [[9.64, 1.42, 0], [-1.42, 9.64, 0], [0, 0, 5.58]]}, {"site": "N", "mean": -4.15, "tensor": [[-2.94, 0.43, 0.27], [0.79, -6.45, -1.63], [0.39, -1.57, -3.05]]}], "infrared_active_frequencies_cm-1": [130, 150, 176, 182, 238, 282, 343, 370, 384, 522, 677, 727, 765], "permittivity_that_each_adds": [20.5, 1.6, 0.84, 1.91, 0.5, 18.2, 2.83, 0.66, 3.62, 0.08, 2.07, 0.14, 0.53], "other_optical_frequencies_cm-1": [145, 243, 387, 527, 984], "highest_polar_longitudinal_frequency_cm-1": 851}, "ground_state": {"method": "r²SCAN", "program": "dft", "energy_above_hull_meV_per_atom": 46, "magnetic_order": "none"}, "notes_on_the_results": {"notes": ["The k-mesh may be coarse for the vibrations. It wasn't refined further, since a small error in their forces would change the static permittivity by under 4%.", "Of the 53.5 that the ions add to the mean permittivity, 20.5 comes from the vibration at 130 cm⁻¹ (kinetic energy 50% Y, 37% N and 12% W) and 18.2 from that at 282 cm⁻¹ (89% N). The polar vibrations' mean frequency, weighted by what each adds and taken over inverse squares, is 179 cm⁻¹.", "The lowest optical vibration's kinetic energy is 50% Y, 37% N and 12% W, and the highest one's 100% N.", "The stiffness against its softest strain is too small, or too uncertain, to tell whether the structure is mechanically stable.", "The remaining notes are on the crystal's structure and ground state.", "The crystal lies 46 meV per atom above another structure of this formula, one from our own calculations in space group Pnma."]}, "run_times": {"this_property": ["r²SCAN DFPT Γ-point phonons, permittivity and Born charges with their ground state (10 atoms, 5×5×5 k-mesh, further k-points of its own for the field's response): 46 s on 16 vCPUs (Intel Xeon)."]}}